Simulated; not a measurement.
{"formula": "Rh", "space_group": "Fm-3m", "property": "the elastic constants, and the bulk, shear and Young's moduli", "method": {"name": "small strains, starting from the crystal as relaxed in LAK", "program": "VASP 6.6.1", "run_in": "LAK", "as_run": ["VASP strained the relaxed crystal, in LAK."], "in_general": "The cell is strained slightly along each independent direction, its atoms are relaxed, and the elastic constants are read from the stresses, in the ground state's own method and magnetic order. The moduli are Hill's means for a dense polycrystal at 0 K. They say how a perfect crystal gives at first, and nothing of when it yields or breaks. Our DFT code, VASP or ABINIT gives the forces and stresses, and our own scripts fit the constants to them. Outside our DFT code they also relax the atoms, and they correct VASP's stress for its cutoff."}, "notes": ["VASP strained the relaxed crystal, in LAK."], "values": {"bulk_modulus_in_GPa": 223, "shear_modulus_in_GPa": 131, "Young's_modulus_in_GPa": 329}, "structure": {"cell": {"a": 3.87}, "sites": [["Rh", "4a", 0, 0, 0]], "relaxed_in": "LAK", "starting_structure": "a measured one from the Crystallography Open Database"}, "notes_on_the_results": {"notes": ["Elastic constants in GPa (atoms relaxed under strains of about 2%): C₁₁ = 355, C₁₂ = 157, C₄₄ = 158.", "A polycrystal, by Hill's mean: bulk modulus 223 GPa, shear modulus 131 GPa, Young's modulus 329 GPa, Poisson's ratio 0.25."]}, "run_times": {"this_calculation": ["The learned potential PET-OMat, finite-difference Hessian to precondition DFT's relaxation, 2 runs (1 atom): 1 s each on 4 vCPUs (Intel Xeon).", "VASP, LAK relaxation in a fixed cell for the elastic constants, 2 runs (1 atom, 30×30×30 k-mesh, 1 step): 3.1 to 3.4 min each on 16 vCPUs.", "Together these used 1.7 vCPU-hours."]}}